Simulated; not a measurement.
{"formula": "Bi3InSn2Se8", "space_group": "C2/m", "property": "lattice thermal conductivity", "of": {"temperature_K": 600}, "method": {"name": "the phonons' Boltzmann equation with three-phonon, four-phonon and isotope scattering, and wave-like tunnelling between branches, on forces from r²SCAN+rVV10", "program": "The DFT code, phono3py 4.13 and FourPhonon 1.3, with our own scripts for the force constants", "known_error": "In our tests near 300 K, some in PBEsol, crystals that were too anharmonic for this method or had imaginary modes came out at 0.3 to 4 times the measured value."}, "notes": ["The crystal is taken as perfectly ordered, and any mixing of its elements on one kind of site, as in a solid solution, would usually lower the conductivity, and greatly if their masses differ widely.", "An element's sites are numbered in the order in which the structure lists them.", "Wavevectors q are in the reciprocal axes of the conventional cell.", "The vibrations are calculated without spin–orbit coupling, which can shift them with such heavy atoms.", "The remaining notes are on the crystal's structure and ground state.", "Without spin–orbit coupling, the gap in r²SCAN+rVV10 of a compound of Pb, Bi or Po can be far wider than the real one, as it is in PbTe and Bi₂Te₃.", "With spin–orbit coupling a gap in r²SCAN+rVV10 is usually too narrow, so it needn't be nearer the real one than the gap without."], "caution": "Some of these results are doubtful; see the notes after them.", "structure": {"cell": {"a": 13.636, "b": 4.123, "c": 15.429, "beta": 114.09}, "sites": [["Bi", "2a", 0, 0, 0], ["Bi", "4i", 0.3495, 0, 0.1396], ["In", "2d", 0, 0.5, 0.5], ["Sn", "4i", 0.2819, 0, 0.6428], ["Se", "4i", 0.0028, 0, 0.1918], ["Se", "4i", 0.1184, 0, 0.4648], ["Se", "4i", 0.3354, 0, 0.9365], ["Se", "4i", 0.3397, 0, 0.3209]], "relaxed_in": "r²SCAN+rVV10", "starting_structure": "a calculated one from the Open Quantum Materials Database"}, "values": {"conductivity_W_per_m_K": null}, "ground_state": {"method": "r²SCAN+rVV10", "program": "dft", "energy_above_hull_meV_per_atom": 8, "magnetic_order": "none"}, "notes_on_the_results": {"notes": ["The conductivity isn't settled, since at 600 K the calculated widths of its phonons are on average 9.8% of their frequencies, and we trust this perturbation theory only up to 8%. The fitted force constants give no imaginary phonon.", "The solution itself came to 0.60 W/(m K), as a mean over directions. That and the figures below may be far off, and count as no values. In our tests, crystals that were too anharmonic mostly came out at 0.4 to 0.9 times their measured conductivities, but CuI at 4 times. The force constants were fitted to the forces in 100 randomly displaced supercells, with Born charges found by perturbation theory with r²SCAN.", "By direction, the solution came to 0.55 W/(m K) along a, 0.87 along b and 0.43 along c, and its principal values are 0.38, 0.56 and 0.87. The lowest lies 10° from the normal to a and b.", "The heat capacity is 1.46 MJ/(m³ K). In displacements as large as classical thermal motion's, the cubic forces are 30% of the harmonic ones. The strongest bonds set that figure, which says little of a loosely held atom. Over all the modes, most of which carry little heat, the phonons' widths are on average 9.8% of their frequencies. Four-phonon collisions make 19% of the scattering of those that carry the heat.", "Half of the heat is carried by phonons below 26 cm⁻¹, and nine tenths below 98, in a spectrum that reaches 196. Half is carried by free paths of over 8.1 nm, in modes that hold 0.81% of the heat capacity. Half is carried by phonons that are faster than 1.4 km/s, and half by those that live longer than 5.4 ps. These medians follow whichever modes still carry the heat, so more scattering can raise them. Those figures are of the mean over directions. In the worst one, half of the heat is carried by modes that hold 0.20% of the heat capacity, and the carriers' velocities have a median component that way of 0.83 km/s, and their lifetimes a median of 8.4 ps. In the best, those are 0.83%, 1.2 km/s and 4.0 ps.", "By frequency, in steps of 20 cm⁻¹ from zero, the shares of the heat are 35, 37, 10, 6, 3, 3 and 3%, with 3% above 140. By branch, counted from the lowest at each wavevector, the first 6 carry 23, 19, 15, 9, 7 and 3%, and the other 36 together 25%.", "These are the 8 modes with the largest shares of the heat on this mesh of 450 wavevectors, each with its number of equivalent wavevectors, its frequency, speed and lifetime, and their joint share: branch 3 at q = (0, 1/15, 0), ×2, 19 cm⁻¹, 3.4 km/s, 16 ps, 3.8%; branch 3 at q = (1/5, 0, 0), ×2, 15 cm⁻¹, 2.6 km/s, 21 ps, 2.9%; branch 1 at q = (1/5, 1/15, 0), ×4, 11 cm⁻¹, 1.4 km/s, 28 ps, 2.1%; branch 1 at q = (1/5, 0, 0), ×2, 8 cm⁻¹, 1.5 km/s, 46 ps, 2.0%; branch 1 at q = (0, 1/15, 0), ×2, 8 cm⁻¹, 1.5 km/s, 41 ps, 2.0%; branch 3 at q = (1/5, 1/15, 0), ×4, 26 cm⁻¹, 3.1 km/s, 5.5 ps, 2.0%; branch 1 at q = (1/5, 0, −1/3), ×2, 10 cm⁻¹, 1.4 km/s, 32 ps, 1.9%; branch 4 at q = (0, 0, 1/3), ×2, 20 cm⁻¹, 2.5 km/s, 10 ps, 1.9%. The modes nearest Γ also stand for the longer waves that the mesh misses, so their shares, and those of the lowest frequencies, depend on the mesh. The four-phonon rates are sampled at random, so the lifetime and share of a mode that is scattered mostly that way can be far off.", "It would be 15% higher without four-phonon scattering, the same with one isotope of each element, and the same by relaxation times, which treat every collision as resisting the flow. Tunnelling between modes gives 41% of it, or 0.25 W/(m K), which is left out of the shares of the heat above. Our own correction for the longest sound waves, which phono3py's mesh samples poorly, gives 9% of the conductivity. In grains of 100 nm, whose walls scatter every phonon, it is 0.55 W/(m K), or 92% as much. That includes 0.25 W/(m K) of tunnelling, which was calculated again with the walls' scattering added to the modes' widths. Of the heat in those grains, tunnelling aside, half is carried below 27 cm⁻¹ and nine tenths below 108, and the lowest three branches carry 52%. With tunnelling, the conductivity within such a grain is 0.50 W/(m K) along a, 0.80 along b and 0.40 along c. Tunnelling isn't calculated again for the mean values without four-phonon scattering and with one isotope of each element, but is held at 0.25 W/(m K).", "By the fitted force constants, the lowest optical mode at Γ is 23 cm⁻¹, moving the atoms mostly along b, with 35% of its kinetic energy on Se (12% on Se2 and 11% on Se4), 30% on Bi (17% on Bi2 and 13% on Bi1), 25% on Sn and 10% on In; and the lowest mode of the waves that double the cell, at q = (0, 0, 1/2), is 15 cm⁻¹, moving the atoms mostly along b, with 68% of its kinetic energy on Bi (43% on Bi2 and 25% on Bi1) and 32% on Se (16% on Se3 and 15% on Se1). Under 40 cm⁻¹ the fit can be off by tens of cm⁻¹, and can hide a weak instability. A mode can be low because its atoms are heavy, so these shares needn't show which atom is held most loosely.", "At 600 K its phonons are strongly damped. Heat then also shifts their frequencies, which is left out, and can change the value by a third or more.", "A separate calculation of its harmonic spectrum, by frozen waves, found no imaginary mode at its own wavevectors.", "The remaining notes are on the crystal's structure and ground state.", "Spin–orbit coupling takes the ground state's density of states at the Fermi level from 0.00 to 0.03 per eV per atom."]}, "run_times": {"this_property": ["Drawing of randomly displaced supercells: 1 s on 4 vCPUs (AMD EPYC).", "r²SCAN+rVV10 single point, 104 runs: from 10 s (42 atoms, 4 k-points) to 79 s (70 atoms, 16 k-points) on 16 vCPUs (AMD EPYC), summing to 49 min.", "r²SCAN DFPT permittivity and Born charges with their ground state (14 atoms, 135 k-points, 270-point k-mesh for the density and further k-points of its own for the field's response): 10 s on one H100 GPU.", "phono3py and FourPhonon, phonon Boltzmann transport with three-phonon scattering and randomly sampled four-phonon processes, after a fit of force constants to given forces (14 atoms, 450 three-phonon q-points): 4.5 min on 16 vCPUs (AMD EPYC).", "Together these used 14 vCPU-hours and 10 s of an H100."]}}